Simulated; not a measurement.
{"defect": "a dangling bond on C, backed by three Si", "passivant": "O", "place": "0.9 Å into the 4H-SiC from interface 2, the C face, (000-1), of 4H-SiC under SiO₂", "stack": "SiO₂ on the polar faces of 4H-SiC", "series": ["one dangling bond's passivants (at H187, a dangling bond on C, backed by three Si) in a stack of SiO₂ on the polar faces of 4H-SiC, by the passivant", "O on the dangling bonds in a stack of SiO₂ on the polar faces of 4H-SiC"], "model": "The clean cell has 282 atoms and is 11.1 × 11.1 Å in the plane. It repeats 15 Å of 4H-SiC and 11 Å of amorphous SiO₂, with no vacuum. In the plane the 4H-SiC has r²SCAN's lattice constant (a = 3.078 Å). The film is one small, fully bonded network of about 2.2 g/cm³, which stands in for the glass. Interface 1 has 11 Si–O bonds to the film, with one C adatom on three Si. Interface 2 has eight C–Si and three C–O bonds to the film. The cell is one of 48 networks that were annealed by switching bonds under a model of springs, with eight H atoms on chosen sorts of site. The learned potential PET-MAD relaxed the lowest, and r²SCAN chose among eight for a low energy, a clean gap, a small field in the channel and a usual density. The cell was aged until 47 anneals and pushes with PET-MAD proposed nothing that r²SCAN put 0.01 eV lower. r²SCAN then relaxed its atoms and its period. A real interface has many local structures, and this is only one.", "method": "Plane-wave PAW DFT in our DFT code, with waves that fade out about a cutoff of 510 eV and end at 561, the one k-point (¼, ¼, ¼) and 0.01 eV of Gaussian smearing. The meta-GGA r²SCAN and the screened hybrid HSE06 each relaxed all the atoms, at a fixed lattice. The learned potential PET-MAD, which knows no charge, relaxed 12 starts of the bare defect and 40 with the passivant, and proposed their forms. Rough neutral single points, and then the relaxed states' orbitals, suggested which charges could be stable with the Fermi level between about -1.6 and 4.7 eV on HSE06's scale below. No charge past ±4 was tried, nor past ±2 in a cell that differs from the clean one only by an O atom or an added H. r²SCAN relaxed the likeliest forms, and any that were built by rule, with the charge +1, 0 or −1 when bare and +3, +2, +1, 0 or −1 with the passivant. In each charge that the passivated one held, it also relaxed any new form among the lowest two that another learned potential found from those forms and 32 or more distortions. For the passivated defect that search had two rounds, whose starts and forms are counted together, repeats included. The second had more and other distortions, and handed up to twice as many forms to r²SCAN. HSE06 relaxed the lowest of them, and further starts. Each charge's lowest state was then solved again with a free spin and a search for lower electronic states. A charge counts only if it stays at the defect, and its periodic images are removed by this study's own solution of Komsa and Pasquarello's model for layered dielectrics. The single points are only of the charges that HSE06 holds. So small a cell can't show a shallow level. A layer's band edges are calculated apart, in the same functional on a k-mesh, and lined up by the potential at its inner atoms. They are the bulk material's, and lack a thin layer's confinement, though a monolayer's are those of the lone sheet. A crystal's have r²SCAN's shift from spin–orbit coupling, which nothing else has, and a glass's lie in the tails of its bands. No energy has vibrations or temperature.", "known_errors": "Against 10 measured activation energies of H₂'s reaction with dangling bonds and of the H's loss, with zero-point terms, HSE06 was 0.35 eV off on average (16% of their size). That missed our marks, but beat predicting no change between like cases. The others' mean misses were: HISS 0.36 eV (17%), r²SCAN 0.39 eV (18%). At the Si and Ge of a channel, its barriers counted from H₂ in the gas were on average 0.33 eV too low (21%), and its energies to free an H atom 0.48 eV too high (18%). Some of the measured barriers count from H₂ dissolved in the oxide, which could move that first error by 0.1 eV (6%) either way. Those are all in Si, SiGe, SiC or SiO₂, and no other material's, passivant's or step's energy was checked. r²SCAN's anharmonic X–H stretches were on average 2.6% from 12 measured ones, some of them on free surfaces. That failed our check, as it did no better between like cases than predicting no change. Against 10 measured levels of dangling bonds at Si and SiC under SiO₂, HSE06 was 0.58 eV off on average (28% of the gap). That failed our check, as it did no better between like cases than predicting no change. On Si its +1/0 levels were on average 0.31 eV too low (28%), and its 0/−1 levels 0.13 eV too high (12%). On SiC those of a C adatom over a second-layer C, which may not be the measured centre, were 2.01 eV too high (62%). On the hollow site, which was tried afterwards, its +1/0 level was 0.43 eV too low (13%), and its 0/−1 level 0.92 eV too high (28%). Against 46 measured levels of main-group defects in bulk crystals, placed in the middle of such stacks' channels, HSE06 gave a value for 43, and was 0.13 eV off on average (7% of the gap). That missed our marks, but beat predicting no change between like cases. Against 24 measured levels of transition metals placed likewise, HSE06 was 0.18 eV off on average (13% of the gap). That passed our check. Against 9 measured levels in insulators, which are less surely assigned, HSE06 gave a value for 7, and was 0.54 eV off on average (8% of the insulator's calculated gap), mostly too low. That missed our marks, but beat predicting no change between like cases. Against 36 measured valence offsets at insulators, HSE06 was 0.73 eV off on average (36% of their size), mostly too low. That missed our marks, but beat predicting no change between like cases. HSE06's isotropic hyperfine couplings were a median of 22% from 9 measured ones. That missed our marks, but beat predicting no change between like cases. This stack's HSE06 barrier for holes from 4H-SiC into amorphous SiO₂, at its (0001) face, is 0.64 eV (23%) under the median of 4 laboratories' measurements, which span 1.1 eV. This stack's HSE06 barrier for electrons from the valence edge of 4H-SiC into amorphous SiO₂, at its (0001) face, is 0.72 eV (12%) under one laboratory's measurement. A 4×4 k-mesh moved r²SCAN's formation energies of seven defects by up to 0.03 eV (about 1%) in a stack on Si that is 12 Å wide, and a Si vacancy's by 0.18 eV (about 5%) in one of 11 Å. The search for forms had one round unless the method says two, and it can miss a lower one, above all in a glass. After one round, a harder search put some charge over 0.1 eV lower in r²SCAN in 18 of 70 random defects, by 0.55 eV on average (19% of those formation energies) and up to 1.3. After two, a third round did so in 8 of 50 others, by 0.47 eV on average (23% of those formation energies) and up to 1.0. A state with fewer than two unpaired electrons had our DFT code's light search for lower electronic states, and its standard one lowered none of 180 such states. In 139 defects, VASP's r²SCAN levels on the same structures differed by 0.02 eV on average (0.8% of the first layer's HSE06 gap). In 73 cases drawn at random, a wider search from another seed found a passivated form over 0.1 eV lower in r²SCAN for 21, by up to 3.44 eV (74% of its binding energy). In 69 cases, VASP's r²SCAN binding energy on the same structures differed by 0.03 eV on average (0.5%).", "notes": ["The stack was built round an H atom at this site, so a larger passivant may have less room than one that was there as the insulator grew.", "In each charge the search preferred forms in which the passivant stays as a cap on that atom. One with other bonds can be lower.", "In HSE06 the passivant isn't only a cap, as it also bonds to other atoms: in charge −1, Si206. Such a charge's energies aren't those of one bond.", "Bare: At a level outside the gap of 4H-SiC, one of the two charges would in time give its carrier to those bands. It stays at the defect here, since this thin cell's gap is wider or its own atoms hold it."], "conventions": "Edges, levels and orbitals count from each functional's own valence edge of 4H-SiC, where that layer comes nearest to the bare defect. A built-in field makes that edge vary with depth, which moves any energy that changes the charge. A binding energy is what it takes to remove the passivant, and a reaction energy is negative where passivation gives energy off. An energy at an edge or at mid-gap has the Fermi level there in 4H-SiC, and each defect in its lowest held charge. Atoms keep their numbers in the clean stack, added ones follow those, and z runs across the layers. Each near atom is at its periodic image nearest the defect, so a bond may cross the cell's edge. An IAO charge is an atom's charge in our DFT code's intrinsic atomic orbitals.", "band_edges_eV": {"HSE06": {"4H-SiC": {"valence": 0.0, "conduction": 3.13}, "amorphous SiO₂": {"valence": -2.36, "conduction": 5.11}}, "HISS": {"4H-SiC": {"valence": 0.0, "conduction": 3.67}, "amorphous SiO₂": {"valence": -2.67, "conduction": 5.87}}, "TASK": {"4H-SiC": {"valence": 0.0, "conduction": 2.96}, "amorphous SiO₂": {"valence": -2.12, "conduction": 6.38}}, "r²SCAN": {"4H-SiC": {"valence": 0.0, "conduction": 2.6}, "amorphous SiO₂": {"valence": -1.92, "conduction": 4.44}}, "G₀W₀ from HSE06, in the bulk crystal, on HSE06's scale, with no like correction to the defect's levels": {"known_error": "G₀W₀'s edges aren't shown to be better than the hybrids'. It has no vertex terms or vibrations, its gap of Si is 1.41 eV, or 26% over the 1.12 measured at room temperature, and a start from r²SCAN made seven crystals' gaps 6 to 15% narrower.", "4H-SiC": {"valence": -0.68, "conduction": 3.01}}}, "binding_energy_eV": {"against a free O atom": {"with both in charge +1": {"HSE06": 4.42, "HISS": 4.3}, "with both in charge 0": {"HSE06": 3.76, "HISS": 3.55, "r²SCAN": 3.97}, "with both in charge −1": {"HSE06": 3.73, "HISS": 3.63, "r²SCAN": 3.88}, "at the valence edge": {"HSE06": 4.28, "HISS": 4.2, "r²SCAN": 4.21}, "at mid-gap": {"HSE06": 3.76, "HISS": 3.55, "r²SCAN": 3.97}, "at the conduction edge": {"HSE06": 3.73, "HISS": 3.63, "r²SCAN": 3.88}}}, "reaction_energy_at_mid-gap_eV": {"exchanging atoms with O₂ molecules": {"HSE06": -1.05, "HISS": -1.02, "r²SCAN": -1.15}, "from H₂O, giving off H₂": {"HSE06": 1.57, "HISS": 1.74, "r²SCAN": 1.34}}, "effect on the gap of 4H-SiC": {"bare, it has a deep level in the gap; with the passivant, it has a deep level in the gap": ["HSE06", "HISS", "TASK", "r²SCAN"]}, "lowest_held_charges_as_the_Fermi_level_rises_through_that_gap": {"bare": {"HSE06": ["0", "−1"], "HISS": ["0", "−1"], "TASK": ["0", "−1"], "r²SCAN": ["0", "−1"]}, "passivated": {"HSE06": ["+1", "0", "−1"], "HISS": ["+1", "0", "−1"], "TASK": ["+1", "0", "−1"], "r²SCAN": ["+1", "0", "−1"]}}, "charge_transition_levels_eV": {"bare": {"+1/0": {"HSE06": -0.14, "HISS": -0.1, "TASK": -0.33}, "0/−1": {"HSE06": 1.84, "HISS": 2.27, "TASK": 1.44, "r²SCAN": 1.45}}, "passivated": {"+1/0": {"HSE06": 0.52, "HISS": 0.66, "TASK": 0.4, "r²SCAN": 0.24}, "0/−1": {"HSE06": 1.87, "HISS": 2.18, "TASK": 1.72, "r²SCAN": 1.54}}}, "agreement_of_the_functionals": {"spread_of_the_binding_energy_at_mid-gap": "0.42 eV, or 11% of HSE06's binding energy", "all_give_the_reaction_with_the_elements_one_sign": true}, "bare_at_mid-gap_in_HSE06": [{"charge": "0", "net_spin_moment_mu_B": 1, "atoms": [{"atom": "C2", "bonds_angstrom": {"Si17": 1.838, "Si19": 1.848, "Si16": 1.849}, "bond_angles_degrees": [112.6, 116.1, 116.9], "iao_charge": -0.82, "iao_charge_in_the_clean_stack": -0.99}], "largest_move_of_a_host_atom_angstrom": {"within 5 Å": 0.16, "beyond": 0.01}, "hirshfeld_spins": {"C2": 0.61}, "hyperfine_couplings_MHz": [{"atom": "C2", "isotope": "C-13", "isotropic": 101.1, "principal_values": [35.8, 35.9, 231.6]}, {"atom": "Si19", "isotope": "Si-29", "isotropic": 34.0, "principal_values": [32.8, 33.3, 36.1]}, {"atom": "C34", "isotope": "C-13", "isotropic": 24.8, "principal_values": [20.0, 20.2, 34.2]}, {"atom": "Si16", "isotope": "Si-29", "isotropic": 31.7, "principal_values": [30.5, 31.2, 33.4]}], "localised_orbitals": [{"eV": 2.3, "spin": "down", "filling": 0.0, "share_on_the_near_atoms": 0.88, "largest_shares": {"C2": 0.56}}], "included_correction_for_periodic_images_eV": 0.0}], "passivated_in_HSE06": [{"charge": "+1", "net_spin_moment_mu_B": 2, "atoms": [{"atom": "O283", "bonds_angstrom": {"C2": 1.248}, "iao_charge": -0.19}, {"atom": "C2", "bonds_angstrom": {"O283": 1.248, "Si17": 1.988, "Si19": 2.03, "Si16": 2.043}, "bond_angles_degrees": [105.7, 107.3, 108.9, 110.4, 110.7, 113.7], "iao_charge": -0.32, "iao_charge_in_the_clean_stack": -0.99}], "new_bonds_angstrom": {"C2–O283": 1.25}, "largest_move_of_a_host_atom_angstrom": {"within 5 Å": 0.12, "beyond": 0.04}, "hirshfeld_spins": {"O283": 0.78, "C2": 0.39, "Si16": 0.12, "Si19": 0.12}, "hyperfine_couplings_MHz": [{"atom": "O283", "isotope": "O-17", "isotropic": -31.7, "principal_values": [-73.5, -65.8, 44.3]}, {"atom": "Si16", "isotope": "Si-29", "isotropic": -30.6, "principal_values": [-52.3, -19.9, -19.6]}, {"atom": "Si19", "isotope": "Si-29", "isotropic": -29.7, "principal_values": [-51.7, -18.8, -18.6]}, {"atom": "C2", "isotope": "C-13", "isotropic": -21.8, "principal_values": [-39.9, -13.6, -11.9]}], "localised_orbitals": [{"eV": 0.89, "spin": "down", "filling": 0.0, "share_on_the_near_atoms": 0.89, "largest_shares": {"O283": 0.35, "C2": 0.2, "Si19": 0.11, "Si16": 0.07}}, {"eV": 1.15, "spin": "down", "filling": 0.0, "share_on_the_near_atoms": 0.89, "largest_shares": {"O283": 0.33, "C2": 0.19, "Si17": 0.1, "Si16": 0.06}}], "included_correction_for_periodic_images_eV": 0.08}, {"charge": "0", "net_spin_moment_mu_B": 1, "atoms": [{"atom": "O283", "bonds_angstrom": {"C2": 1.327}, "iao_charge": -0.38}, {"atom": "C2", "bonds_angstrom": {"O283": 1.327, "Si19": 1.904, "Si17": 1.925, "Si16": 1.938}, "bond_angles_degrees": [101.6, 104.7, 111.6, 112.5, 112.5, 113.0], "iao_charge": -0.47, "iao_charge_in_the_clean_stack": -0.99}], "new_bonds_angstrom": {"C2–O283": 1.33}, "largest_move_of_a_host_atom_angstrom": {"within 5 Å": 0.16, "beyond": 0.03}, "hirshfeld_spins": {"O283": 0.57, "C2": 0.14}, "hyperfine_couplings_MHz": [{"atom": "O283", "isotope": "O-17", "isotropic": -43.6, "principal_values": [-248.7, 57.2, 60.5]}, {"atom": "Si17", "isotope": "Si-29", "isotropic": -91.8, "principal_values": [-125.9, -74.9, -74.6]}, {"atom": "Si16", "isotope": "Si-29", "isotropic": -46.6, "principal_values": [-63.2, -38.9, -37.7]}, {"atom": "C2", "isotope": "C-13", "isotropic": -21.0, "principal_values": [-37.2, -30.5, 4.6]}], "localised_orbitals": [{"eV": -0.08, "spin": "up", "filling": 1.0, "share_on_the_near_atoms": 0.69, "largest_shares": {"O283": 0.24, "C2": 0.15, "Si19": 0.05, "Si16": 0.05}}, {"eV": 0.16, "spin": "down", "filling": 1.0, "share_on_the_near_atoms": 0.85, "largest_shares": {"O283": 0.36, "C2": 0.18, "Si19": 0.07}}, {"eV": 2.41, "spin": "down", "filling": 0.0, "share_on_the_near_atoms": 0.91, "largest_shares": {"O283": 0.48, "C2": 0.14, "Si17": 0.08}}], "included_correction_for_periodic_images_eV": 0.0, "near_atoms_angstrom": {"C2": [0.09, -0.06, 0.65], "O283": [-0.09, 0.06, -0.65], "Si17": [-1.25, 1.13, 1.35], "Si19": [1.84, 0.47, 1.19], "Si16": [-0.4, -1.81, 1.33], "O266": [1.68, -1.56, -1.72], "O256": [-1.13, 2.64, -0.74], "C3": [-0.86, 2.83, 0.66], "C13": [-2.91, 0.58, 0.72], "C7": [2.24, 2.19, 0.44], "C11": [0.91, -2.97, 0.69], "Si206": [0.91, -2.84, -1.16], "C1": [-2.08, -2.34, 0.69], "O246": [-2.48, -1.11, -1.79], "C5": [3.12, -0.82, 0.58], "C32": [-1.2, 1.15, 3.21], "C34": [1.8, 0.44, 3.11], "C31": [-0.36, -1.79, 3.2], "O260": [-0.6, 1.15, -3.59]}}, {"charge": "−1", "net_spin_moment_mu_B": 0, "atoms": [{"atom": "O283", "bonds_angstrom": {"C2": 1.422, "Si206": 2.014}, "bond_angles_degrees": [123.9], "iao_charge": -0.69}, {"atom": "C2", "bonds_angstrom": {"O283": 1.422, "Si16": 1.843, "Si19": 1.881, "Si17": 1.888}, "bond_angles_degrees": [87.3, 107.7, 109.8, 114.8, 115.2, 120.2], "iao_charge": -0.56, "iao_charge_in_the_clean_stack": -0.99}], "new_bonds_angstrom": {"C2–O283": 1.42, "Si206–O283": 2.01}, "largest_move_of_a_host_atom_angstrom": {"within 5 Å": 0.36, "beyond": 0.16}, "localised_orbitals": [{"eV": 0.69, "spin": "both", "filling": 1.0, "share_on_the_near_atoms": 0.8, "largest_shares": {"O283": 0.31, "C2": 0.14, "Si19": 0.05}}, {"eV": 0.8, "spin": "both", "filling": 1.0, "share_on_the_near_atoms": 0.85, "largest_shares": {"O283": 0.36, "C2": 0.18, "Si16": 0.07}}], "included_correction_for_periodic_images_eV": 0.15}], "higher_forms_with_the_passivant": {"charge +1": {"HSE06": [{"eV_higher": 0.12, "net_spin_moment_mu_B": 0, "new_bonds_angstrom": {"C2–O283": 1.23}}], "r²SCAN": [{"eV_higher": 0.1, "net_spin_moment_mu_B": 0, "new_bonds_angstrom": {"C2–O283": 1.26}}]}, "charge −1": {"r²SCAN": [{"eV_higher": 0.1, "net_spin_moment_mu_B": 0, "new_bonds_angstrom": {"C2–O283": 1.46, "Si17–O283": 1.81}}]}}, "charges_tried_and_not_held_with_the_passivant": {"HSE06": {"+2": "the charge or a change of bonds went elsewhere in the stack"}, "r²SCAN": {"+3": "a hole lay in the stack's own filled states, wholly or in part", "+2": "a hole lay in the stack's own filled states, wholly or in part"}}, "run_times": ["r²SCAN relaxation in our DFT code, 4 runs (281 to 282 atoms): 48 to 709 s each on 16 vCPUs (AMD EPYC, Intel Xeon).", "search of the defect's forms with the learned potential PET-MAD, 3 runs (281 to 282 atoms): 285 to 334 s each on 16 vCPUs (AMD EPYC, Intel Xeon).", "r²SCAN single point with a search for lower states in our DFT code, 4 runs (281 to 282 atoms): 93 to 405 s each on 16 vCPUs (AMD EPYC).", "r²SCAN rough single points on the proposed forms in our DFT code, 4 runs (281 to 282 atoms): 41 to 200 s each on 16 vCPUs (AMD EPYC, Intel Xeon, Intel Xeon 6975P-C).", "HSE06 relaxation in our DFT code, 4 runs (281 to 282 atoms): 199 to 907 s each on 16 vCPUs (AMD EPYC, AMD EPYC 9755).", "HSE06 single point with a search for lower states in our DFT code (282 atoms): 29 s on one H200.", "HSE06 single point with a search for lower states in our DFT code, 3 runs (281 atoms): 420 to 914 s each on 32 vCPUs (AMD EPYC, Intel Xeon).", "HISS single point with a search for lower states in our DFT code, 3 runs (281 atoms): 651 to 713 s each on 32 vCPUs (AMD EPYC, Intel Xeon).", "HISS single point with a search for lower states in our DFT code (282 atoms): 53 s on one H200.", "TASK single point with a search for lower states in our DFT code, 4 runs (281 to 282 atoms): 84 to 667 s each on 16 vCPUs (AMD EPYC, Intel Xeon 6975P-C).", "r²SCAN relaxation in our DFT code, 20 runs (282 atoms): 10 to 22 s each on one H100.", "relaxations with a learned potential, and not DFT, 6 runs (282 atoms): 6 to 9 s each on one shared H100.", "r²SCAN single point with a search for lower states in our DFT code, 3 runs (282 atoms): 11 to 24 s each on one H100.", "HSE06 relaxation in our DFT code, 5 runs (282 atoms): 14 to 60 s each on one H100.", "HSE06 single point with a search for lower states in our DFT code, 3 runs (282 atoms): 31 to 84 s each on one H100.", "HISS single point with a search for lower states in our DFT code, 3 runs (282 atoms): 44 to 139 s each on one H100.", "TASK single point with a search for lower states in our DFT code, 3 runs (282 atoms): 11 to 26 s each on one H100."]}